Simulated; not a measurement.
{"formula": "K4PtO4", "space_group": "I4/m", "property": "magnetic ground state among collinear orders", "method": {"name": "r²SCAN", "program": "dft", "known_error": "On oxides and halides that come out as metals without a U in our tests, it told rightly whether a magnet has a net moment or is an antiferromagnet in 25 of 44, and gave moments to 32 of 38 that have no magnetic order. Its competing phases and elements may have used any of our builds. Put on one zero, their energies agreed within 0.13 meV per atom in nine of ten, but about one magnetic run in fifty ended in another state."}, "notes": ["The moments are spins alone, and a site's is that within a sphere whose radius is about 0.4 of its atom's shortest bond.", "The values with spin–orbit coupling rest on a further run, with no atom moved and the spins started along c. All the others leave it out.", "Without a U, r²SCAN can turn an insulating oxide or halide with moments into a metal.", "The magnetic orders were compared without spin–orbit coupling, which is strong on Pt, and can change which is lowest.", "r²SCAN can give a metal moments that are too large, or that the real one lacks, and can choose the wrong order."], "caution": "Some of these results are doubtful; see the notes after them.", "structure": {"cell": {"a": 7.803, "c": 5.335}, "sites": [["K", "8h", 0.2054, 0.4108, 0], ["Pt", "2a", 0, 0, 0], ["O", "8h", 0.0763, 0.7628, 0]], "relaxed_in": "r²SCAN", "starting_structure": "a calculated one from the Alexandria database"}, "values": {"magnetic_order": "ferromagnetic", "kind_of_order_is_decided_in_this_method": false, "net_moment_μB_per_formula_unit": 2.0, "magnetisation_T": 0.14, "site_moments_μB": {"Pt": 0.65, "O": 0.26}, "spin_polarisation_at_fermi_level_percent": -100, "whole_band_gap_of_the_insulating_spin_eV": 3.33, "with_spin_orbit": {"sizes_of_spin_moments_μB": {"Pt": 0.58, "O": 0.22}, "net_spin_moment_μB_per_formula_unit": 1.75}, "without_it_on_the_same_k_points": {"sizes_of_spin_moments_μB": {"Pt": 0.65, "O": 0.26}, "net_spin_moment_μB_per_formula_unit": 2.0}, "list_of_orders": [{"order": "parallel spins", "energy_meV_per_magnetic_atom": 0}, {"order": "spins opposed in none of the Pt–Pt pairs at 5.33 Å and half at 6.13 Å", "energy_meV_per_magnetic_atom": 2.5}, {"order": "spins opposed in none of the Pt–Pt pairs at 5.33 Å and all at 6.13 Å", "energy_meV_per_magnetic_atom": 4.5}, {"order": "spins opposed in half of the Pt–Pt pairs at 5.33 Å and 1/4 at 6.13 Å", "energy_meV_per_magnetic_atom": 16.6}, {"order": "spins opposed in all of the Pt–Pt pairs at 5.33 Å and half at 6.13 Å", "energy_meV_per_magnetic_atom": 44}]}, "ground_state": {"method": "r²SCAN", "program": "dft", "energy_above_hull_meV_per_atom": 8}, "notes_on_the_results": {"notes": ["By their coarse meshes of k-points, the list's energies can be several meV off.", "The polarisation is averaged over about 0.1 eV, and is negative since it favours the minority spin.", "The crystal lies 8 meV per atom above another structure of this formula, one built by analogy with a form of K₄IrO₄, in space group C2/m.", "The magnetic order is undecided, since the lowest states are too close to rank with confidence. One of them has opposed spins and no net moment, and the values are for another.", "This is the lowest state found from eight collinear starts. The list's distances and energies, per Pt, are from rougher runs with fewer k-points, on the structure relaxed from parallel spins. With the full k-points, and relaxed only where that promised a gain, the best other state lies 2.5 meV per Pt higher. The list leaves out the state without moments, which lies at +342.", "The Pt ions lie on a symmetry axis and, by a rough count from the net moment, may have their d level partly filled. Uniform strains that split it led to no clearly lower state, but no run started from a Jahn–Teller distortion that alternates from ion to ion. So r²SCAN could have missed a gap that needs such a distortion, or an order of the orbitals or charges.", "It is a half-metal, with its gap in the majority spin.", "Spin–orbit coupling takes the ground state's density of states at the Fermi level from 0.57 to 0.40 per eV per atom. So large a change may come from a sharp peak, and is then unreliable. The coupling's change in the states at the Fermi level is only rough, above all near a band's edge, since its tetrahedra aren't corrected for the bands' curvature."]}}